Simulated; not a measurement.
{"material": "LaPb₃ on AlN(10-10)", "family": "contacts to nitride semiconductors", "design": {"semiconductor": "AlN", "face": "(10-10)", "contact": "LaPb3"}, "name": "LaPb₃ on AlN(10-10)", "semiconductor": "AlN", "semiconductor_face": "(10-10)", "contact": "LaPb3", "contact_structure": "relaxed from COD 1538830", "contact_space_group": "Pm-3m", "spin": "none, so any magnetic order is left out", "terminating_element": null, "segregated_element": null, "method": "Periodic cells of alternating semiconductor and contact, each with two interfaces and its own orientation of the contact, which takes the strain. The learned potential PET-MAD chose each cell's endings and arrangement. Our DFT code then relaxed all but the semiconductor's middle in r²SCAN (PAW, 480 eV). A barrier joins r²SCAN's Fermi level to the bulk's HSE06 band edges through the electrostatic potential in that middle, with spin–orbit coupling in the valence edge. It and the interface energy are means of the cell's two interfaces. The interface energy is against the bulk semiconductor and the strained contact, whose strain energy is the learned potential's, at the chemical potentials given, which are in the middle of any range that is left free, and against the pure element for any added atoms. That with no reservoir has each cell at the potentials that favour it least, of those that the two crystals allow. A relaxation has settled once its forces are under 0.12 eV/Å and the next step promises under 0.03 eV, or once they are under 0.35 eV/Å and two steps have gained under 0.03 eV.", "check_against_measurements": {"summary": "This method failed its comparison with measurements on such contacts. Against published electron barriers of 13 contacts on GaN and AlN, it was 1.16 eV off (root mean square), though studies of n-type and p-type layers differ by more than that among themselves. Within one study, the difference between two contacts was 1.00 eV off, which is worse than the 0.42 eV of predicting none. AlGaN₂, BN, most compounds and interface energies are unchecked. That comparison came before the search was made to favour stoichiometric faces, and a rerun of most of its cases was still worse than predicting none. The calculated gaps of GaN and AlN are 3.15 and 5.61 eV, against a measured 3.43 (Liu et al., MRS Proceedings) and 6.02 (Physical Review B 82, 075208, 2010). So these values are this method's, and aren't known to be a real contact's.", "properties": {}}, "notes": ["with one cell, the barrier is that of the arrangement found, and another search could give a different one", "every interface is clean and at 0 K; the search lets the outer 3 to 4 Å of each crystal mix, which for a reactive metal can take up most or all of the contact, as that may be only 11 Å thick", "the search is short and can miss the lowest arrangement, and the barriers have no image lowering or band bending", "the k-mesh is shifted to leave out the zone's centre, so states at a band's very edge aren't sampled; a negative barrier means that the Fermi level lies in the band, and its size is rough", "VASP supplied the band edges' small steps from the k-mesh to the true extrema, and the spin–orbit shift", "in choosing the cells, any more or less N than a stoichiometric face has was priced at whichever end of the semiconductor's range of chemical potentials favours it least"], "electron_barrier_eV": 2.4, "hole_barrier_eV": 3.21, "hse06_band_gap_eV": 5.61, "interface_energy_J_per_m2": 1.33, "interface_energy_with_no_reservoir_J_per_m2": 1.58, "values_are": "means over the cells", "cells_without_a_result": 0, "barrier_standard_error_eV": 0.27, "barrier_standard_error_is": "from the 0.27 eV by which such a contact's cells usually scatter", "chemical_potentials_against_the_elements_eV": {"Al": -1.63, "N": -1.63, "La": -1.1, "Pb": -0.37}, "cells": [{"contact_face": "(100)", "contact_strains_percent": [0.5, -5.8], "area_angstrom2": 46.3, "formula": "Al54La8N54Pb20", "electron_barrier_eV": 2.4, "hole_barrier_eV": 3.21, "interface_energy_J_per_m2": 1.33, "k_mesh": [6, 4, 1], "largest_force_eV_per_angstrom": 0.025, "relaxation_settled": true, "thickest_mixed_layer_angstrom": 0.0, "contact_atoms": 28, "contact_atoms_over_3.6_angstrom_from_the_semiconductors": 20, "structure_from_the_learned_potential": {"lattice_angstrom": [[0.0, 4.974, 0.0], [-9.318, 0.0, 0.0], [4.309, 2.503, 42.732]], "species": ["Pb", "Pb", "Pb", "Pb", "Pb", "Pb", "La", "La", "N", "N", "Al", "N", "Al", "Al", "Al", "Al", "N", "N", "N", "Al", "N", "N", "Al", "Al", "Al", "N", "N", "N", "N", "Al", "Al", "Al", "Al", "N", "Al", "N", "Al", "N", "Al", "N", "Al", "N", "Al", "N", "Al", "N", "Al", "N", "Al", "N", "Al", "N", "Al", "N", "Al", "N", "Al", "N", "Al", "N", "Al", "N", "Al", "N", "Al", "N", "Al", "N", "Al", "N", "Al", "N", "Al", "N", "Al", "N", "Al", "N", "Al", "N", "Al", "N", "Al", "N", "Al", "N", "Al", "N", "Al", "N", "Al", "N", "Al", "Al", "Al", "N", "N", "N", "N", "Al", "Al", "Al", "N", "N", "Al", "N", "N", "N", "Al", "Al", "Al", "Al", "N", "Al", "N", "N", "La", "La", "Pb", "Pb", "Pb", "Pb", "Pb", "Pb", "La", "La", "Pb", "Pb", "Pb", "Pb", "Pb", "Pb", "La", "La", "Pb", "Pb"], "cartesian_positions_angstrom": [[-2.914, 0.28, -16.343], [-0.546, 2.775, -16.222], [-7.562, 0.277, -16.197], [-5.292, 2.778, -16.165], [-0.612, 0.318, -13.935], [-5.196, 0.332, -13.782], [-2.916, 2.785, -13.668], [-7.605, 2.76, -13.264], [-3.099, 3.082, -11.266], [-9.246, 3.064, -11.226], [-3.124, 4.949, -11.196], [-6.28, 3.07, -11.19], [-9.305, 4.913, -11.131], [-6.224, 4.926, -11.111], [-1.522, 2.498, -10.381], [-4.675, 2.498, -10.375], [-1.559, 0.595, -10.362], [-4.659, 0.598, -10.328], [-7.771, 0.602, -10.29], [-7.775, 2.492, -10.212], [-1.548, 3.075, -8.567], [-4.661, 3.077, -8.561], [-1.559, 4.974, -8.517], [-4.655, 4.974, -8.502], [-7.767, 4.974, -8.46], [-7.767, 3.085, -8.465], [-3.103, 0.596, -7.636], [-0.014, 0.598, -7.625], [-6.205, 0.598, -7.62], [-3.105, 2.497, -7.645], [-6.194, 2.495, -7.607], [-0.019, 2.495, -7.606], [-6.209, 0.011, -5.81], [-6.207, 3.089, -5.831], [-3.105, 0.012, -5.822], [-3.105, 3.086, -5.852], [-0.004, 0.012, -5.812], [-0.005, 3.089, -5.831], [-7.765, 2.501, -4.931], [-7.765, 0.602, -4.931], [-4.659, 2.501, -4.931], [-4.659, 0.602, -4.931], [-1.553, 2.501, -4.931], [-1.553, 0.602, -4.931], [-4.659, 0.014, -3.138], [-4.659, 3.089, -3.138], [-1.553, 0.014, -3.138], [-1.553, 3.089, -3.138], [-7.765, 0.014, -3.138], [-7.765, 3.089, -3.138], [-6.212, 2.501, -2.242], [-6.212, 0.602, -2.242], [-3.106, 2.501, -2.242], [-3.106, 0.602, -2.242], [0.0, 2.501, -2.242], [0.0, 0.602, -2.242], [-3.106, 0.014, -0.448], [-3.106, 3.089, -0.448], [0.0, 0.014, -0.448], [0.0, 3.089, -0.448], [-6.212, 0.014, -0.448], [-6.212, 3.089, -0.448], [-4.659, 2.501, 0.448], [-4.659, 0.602, 0.448], [-1.553, 2.501, 0.448], [-1.553, 0.602, 0.448], [-7.765, 2.501, 0.448], [-7.765, 0.602, 0.448], [-1.553, 0.014, 2.242], [-1.553, 3.089, 2.242], [-7.765, 0.014, 2.242], [-7.765, 3.089, 2.242], [-4.659, 0.014, 2.242], [-4.659, 3.089, 2.242], [-3.106, 2.501, 3.138], [-3.106, 0.602, 3.138], [0.0, 2.501, 3.138], [0.0, 0.602, 3.138], [-6.212, 2.501, 3.138], [-6.212, 0.602, 3.138], [0.0, 0.014, 4.931], [0.0, 3.089, 4.931], [-6.212, 0.014, 4.931], [-6.212, 3.089, 4.931], [-3.106, 0.014, 4.931], [-3.106, 3.089, 4.931], [-1.549, 2.499, 5.811], [-1.548, 0.603, 5.83], [-7.765, 2.5, 5.822], [-7.766, 0.6, 5.852], [-4.662, 2.499, 5.81], [-4.664, 0.603, 5.831], [-1.533, 4.984, 7.605], [-4.677, 4.984, 7.606], [-7.766, 4.985, 7.644], [-4.666, 3.086, 7.62], [-1.539, 3.086, 7.624], [-7.766, 3.084, 7.637], [-3.104, 0.601, 8.464], [-3.104, 2.489, 8.459], [-6.214, 2.489, 8.503], [-9.312, 2.489, 8.516], [-6.21, 0.592, 8.561], [-0.005, 0.59, 8.567], [-3.096, 4.98, 10.21], [-3.1, 3.091, 10.288], [-6.21, 3.087, 10.331], [-9.311, 3.084, 10.36], [-6.193, 4.988, 10.374], [-0.028, 4.987, 10.381], [-4.644, 2.443, 11.116], [-1.567, 2.431, 11.129], [-4.59, 0.586, 11.192], [-7.748, 2.463, 11.19], [-1.625, 0.58, 11.223], [-7.77, 0.597, 11.267], [-3.241, 0.28, 13.258], [-7.918, 0.311, 13.672], [-5.64, 2.825, 13.794], [-0.905, 2.815, 13.919], [-5.541, 0.302, 16.163], [-3.266, 2.776, 16.186], [-0.975, 0.303, 16.199], [-7.909, 2.778, 16.329], [-3.272, 0.289, 18.783], [-7.914, 0.288, 18.786], [-5.585, 2.777, 18.817], [-0.938, 2.778, 18.802], [-5.593, 0.295, 21.366], [-0.928, 0.295, 21.343], [-3.256, 2.781, 21.359], [-7.916, 2.78, 21.355], [-3.247, 0.296, 23.927], [-7.93, 0.294, 23.909], [-5.578, 2.784, 23.94], [-0.934, 2.784, 23.925]]}, "structure_relaxed_in_r2scan": {"lattice_angstrom": [[0.0, 4.974, 0.0], [-9.318, 0.0, 0.0], [4.403, 2.446, 42.778]], "species": ["Pb", "Pb", "Pb", "Pb", "Pb", "Pb", "La", "La", "N", "N", "Al", "N", "Al", "Al", "Al", "Al", "N", "N", "N", "Al", "N", "N", "Al", "Al", "Al", "N", "N", "N", "N", "Al", "Al", "Al", "Al", "N", "Al", "N", "Al", "N", "Al", "N", "Al", "N", "Al", "N", "Al", "N", "Al", "N", "Al", "N", "Al", "N", "Al", "N", "Al", "N", "Al", "N", "Al", "N", "Al", "N", "Al", "N", "Al", "N", "Al", "N", "Al", "N", "Al", "N", "Al", "N", "Al", "N", "Al", "N", "Al", "N", "Al", "N", "Al", "N", "Al", "N", "Al", "N", "Al", "N", "Al", "N", "Al", "Al", "Al", "N", "N", "N", "N", "Al", "Al", "Al", "N", "N", "Al", "N", "N", "N", "Al", "Al", "Al", "Al", "N", "Al", "N", "N", "La", "La", "Pb", "Pb", "Pb", "Pb", "Pb", "Pb", "La", "La", "Pb", "Pb", "Pb", "Pb", "Pb", "Pb", "La", "La", "Pb", "Pb"], "cartesian_positions_angstrom": [[-3.007, 0.353, -16.371], [-0.595, 2.857, -16.196], [-7.621, 0.362, -16.193], [-5.376, 2.859, -16.196], [-0.673, 0.374, -13.918], [-5.273, 0.378, -13.818], [-2.997, 2.842, -13.722], [-7.65, 2.828, -13.277], [-3.099, 3.1, -11.273], [-9.243, 3.087, -11.197], [-3.11, 4.977, -11.229], [-6.284, 3.09, -11.178], [-9.303, 4.94, -11.146], [-6.222, 4.948, -11.128], [-1.526, 2.514, -10.398], [-4.673, 2.516, -10.397], [-1.553, 0.609, -10.34], [-4.655, 0.611, -10.326], [-7.766, 0.616, -10.274], [-7.772, 2.505, -10.215], [-1.549, 3.084, -8.556], [-4.657, 3.085, -8.553], [-1.557, 4.982, -8.531], [-4.651, 4.981, -8.523], [-7.764, 4.982, -8.474], [-7.765, 3.094, -8.45], [-3.102, 0.601, -7.632], [-0.012, 0.602, -7.619], [-6.199, 0.602, -7.617], [-3.104, 2.503, -7.653], [-6.19, 2.502, -7.615], [-0.02, 2.501, -7.613], [-6.208, 0.013, -5.823], [-6.206, 3.09, -5.822], [-3.105, 0.014, -5.835], [-3.105, 3.086, -5.843], [-0.004, 0.013, -5.824], [-0.005, 3.09, -5.821], [-7.765, 2.501, -4.931], [-7.765, 0.602, -4.931], [-4.659, 2.501, -4.931], [-4.659, 0.602, -4.931], [-1.553, 2.501, -4.931], [-1.553, 0.602, -4.931], [-4.659, 0.014, -3.138], [-4.659, 3.089, -3.138], [-1.553, 0.014, -3.138], [-1.553, 3.089, -3.138], [-7.765, 0.014, -3.138], [-7.765, 3.089, -3.138], [-6.212, 2.501, -2.242], [-6.212, 0.602, -2.242], [-3.106, 2.501, -2.242], [-3.106, 0.602, -2.242], [0.0, 2.501, -2.242], [0.0, 0.602, -2.242], [-3.106, 0.014, -0.448], [-3.106, 3.089, -0.448], [0.0, 0.014, -0.448], [0.0, 3.089, -0.448], [-6.212, 0.014, -0.448], [-6.212, 3.089, -0.448], [-4.659, 2.501, 0.448], [-4.659, 0.602, 0.448], [-1.553, 2.501, 0.448], [-1.553, 0.602, 0.448], [-7.765, 2.501, 0.448], [-7.765, 0.602, 0.448], [-1.553, 0.014, 2.242], [-1.553, 3.089, 2.242], [-7.765, 0.014, 2.242], [-7.765, 3.089, 2.242], [-4.659, 0.014, 2.242], [-4.659, 3.089, 2.242], [-3.106, 2.501, 3.138], [-3.106, 0.602, 3.138], [0.0, 2.501, 3.138], [0.0, 0.602, 3.138], [-6.212, 2.501, 3.138], [-6.212, 0.602, 3.138], [0.0, 0.014, 4.931], [0.0, 3.089, 4.931], [-6.212, 0.014, 4.931], [-6.212, 3.089, 4.931], [-3.106, 0.014, 4.931], [-3.106, 3.089, 4.931], [-1.549, 2.499, 5.823], [-1.548, 0.602, 5.822], [-7.766, 2.5, 5.834], [-7.765, 0.599, 5.843], [-4.663, 2.499, 5.822], [-4.664, 0.602, 5.822], [-1.534, 4.987, 7.613], [-4.682, 4.987, 7.614], [-7.768, 4.988, 7.653], [-4.672, 3.088, 7.617], [-1.543, 3.088, 7.618], [-7.769, 3.086, 7.632], [-3.107, 0.606, 8.45], [-3.107, 2.494, 8.474], [-6.22, 2.493, 8.523], [-9.315, 2.494, 8.531], [-6.214, 0.597, 8.553], [-0.004, 0.597, 8.556], [-3.101, 4.989, 10.215], [-3.106, 3.101, 10.273], [-6.218, 3.095, 10.326], [-9.319, 3.093, 10.34], [-6.199, 5.0, 10.396], [-0.028, 4.998, 10.397], [-4.65, 2.458, 11.128], [-1.57, 2.451, 11.144], [-4.589, 0.6, 11.179], [-7.763, 2.488, 11.23], [-1.629, 0.598, 11.197], [-7.773, 0.611, 11.271], [-3.213, 0.337, 13.277], [-7.868, 0.348, 13.717], [-5.59, 2.857, 13.822], [-0.87, 2.853, 13.914], [-5.491, 0.354, 16.189], [-3.244, 2.832, 16.189], [-0.954, 0.354, 16.189], [-7.861, 2.823, 16.364], [-3.226, 0.337, 18.8], [-7.894, 0.332, 18.794], [-5.55, 2.821, 18.83], [-0.912, 2.821, 18.82], [-5.572, 0.318, 21.375], [-0.901, 0.318, 21.391], [-3.236, 2.811, 21.381], [-7.897, 2.81, 21.384], [-3.246, 0.324, 23.964], [-7.894, 0.318, 23.973], [-5.558, 2.808, 23.952], [-0.921, 2.808, 23.947]]}}], "notes_on_the_results": {"notes": ["the search could add or remove atoms at the chemical potentials given, as if from a reservoir, and the interface energy includes what that gained; had the two crystals been their only source, with pure elements left over, the same cells would give 1.58 J/m², or less if those elements reacted in turn"]}, "run_times": ["structure search with the learned potential PET-MAD (136 atoms): 685 s on 16 vCPUs (AMD EPYC).", "r²SCAN relaxation in our DFT code (136 atoms): 370 s on 16 vCPUs (Intel Xeon).", "r²SCAN single point in our DFT code (136 atoms): 389 s on 16 vCPUs (AMD EPYC)."]}